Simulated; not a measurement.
{"formula": "MgCrSiO5", "space_group": "C2/c", "property": "magnetic ground state among collinear orders", "method": {"name": "r²SCAN+U (U = 1 eV on Cr)", "program": "dft", "known_error": "On oxides and halides with a U in our tests, it told rightly whether a magnet has a net moment or is an antiferromagnet in 158 of 184, missed measured ordered moments by 0.3 μB on average, and gave an order to 10 of 11 that really have none. Its competing phases and elements may have used any of our builds. Put on one zero, their energies agreed within 0.13 meV per atom in nine of ten, but about one magnetic run in fifty ended in another state."}, "notes": ["The moments are spins alone, and a site's is that within a sphere whose radius is about 0.4 of its atom's shortest bond.", "A label such as O1 counts that element's sites, in the structure's order."], "caution": "Some of these results are doubtful; see the notes after them.", "values": {"magnetic_order": "antiferromagnetic", "kind_of_order_is_decided_in_this_method": false, "net_moment_μB_per_formula_unit": 0.0, "site_moments_μB": {"Cr": [1.76, -1.76], "O1": [0.14, -0.14]}, "list_of_orders": [{"order": "the ground state's order (spins opposed in none of the Cr–Cr pairs at 3.41 Å and all at 5.21 Å)", "energy_meV_per_magnetic_atom": -0.8}, {"order": "spins opposed in none of the Cr–Cr pairs at 3.41 Å and half at 5.21 Å", "energy_meV_per_magnetic_atom": 0.0}, {"order": "parallel spins", "energy_meV_per_magnetic_atom": 0}, {"order": "spins opposed in half of the Cr–Cr pairs at 3.41 Å and all at 5.21 Å", "energy_meV_per_magnetic_atom": 21}, {"order": "spins opposed in all of the Cr–Cr pairs at 3.41 Å and all at 5.21 Å", "energy_meV_per_magnetic_atom": 43}]}, "structure": {"cell": {"a": 6.296, "b": 8.314, "c": 6.816, "beta": 114.25}, "sites": [["Mg", "4e", 0, 0.3288, 0.25], ["Cr", "4a", 0, 0, 0], ["Si", "4e", 0, 0.6787, 0.25], ["O", "4e", 0, 0.0837, 0.25], ["O", "8f", 0.1219, 0.2124, 0.6275], ["O", "8f", 0.181, 0.4484, 0.9172]], "relaxed_in": "r²SCAN+U (U = 1 eV on Cr)", "starting_structure": "a calculated one from the Alexandria database"}, "ground_state": {"method": "r²SCAN+U", "program": "dft", "energy_above_hull_meV_per_atom": 97}, "notes_on_the_results": {"notes": ["By their coarse meshes of k-points, the list's energies can be several meV off.", "The magnetic order is undecided, since the lowest states are too close to rank with confidence. One of them has a net moment of 2.0 μB per formula unit, and the values are for another. Spins are parallel out to 3.41 Å, and opposed in all of the Cr–Cr pairs at 5.21 Å and in all at 5.48 Å. The spins form alternating (010) layers, 4.2 Å apart.", "This is the lowest state found from 16 collinear starts. The list's distances and energies, per Cr, are from rougher runs with fewer k-points, on the structure relaxed from parallel spins. With the full k-points, and relaxed only where that promised a gain, this state lies 0.8 meV per Cr below parallel spins. Relaxing this order promised next to no gain, so its structure is the one to which the parallel start relaxed. The gap depends on the order: in r²SCAN+U and on the same k-points, another state, with a net moment of 2.0 μB per formula unit, has a gap that is 0.13 eV narrower. The list leaves out further states, from +21 up.", "The electrons with a U may settle in several states, and this is the lowest that a search found in this cell.", "In our tests on oxides of tetravalent or pentavalent Cr, so narrow a gap in r²SCAN with a U was typically a quarter of HSE06's. So it may be several times too narrow, though the only one that we could set against measurement was too wide."]}}